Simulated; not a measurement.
{"formula": "Ba3Mg2In2", "space_group": "Pbcm", "property": "electric field gradients and quadrupole couplings", "method": {"name": "r²SCAN", "program": "dft", "known_error": "These runs use the DFT code's usual PAW data, as the ground state did."}, "notes": ["The gradients are for atoms at rest. Vzz is the tensor's principal value of largest size. A coupling is the size of eQVzz/h, for the isotope's tabulated quadrupole moment Q (Stone, IAEA, INDC(NDS)-0833, 2021). A site's number counts its element's sites in the structure's order.", "Spin–orbit coupling is left out, which can move the gradients at and beside In. In our tests it moved some heavy elements' by next to nothing, and Bi's in Bi₂Se₃ by over half.", "The gradients are those of the magnetic state, whose order, uneven filling of the orbitals or slight distortion can give a site a gradient or an asymmetry that the structure's symmetry forbids. Where it makes a site's atoms differ, the largest is given. An NQR line leaves out the hyperfine field of that order, which would split it."], "caution": "Some of these results are doubtful; see the notes after them.", "structure": {"cell": {"a": 7.004, "b": 9.415, "c": 15.957}, "sites": [["Ba", "4d", 0.1622, 0.2455, 0.25], ["Ba", "8e", 0.3924, 0.611, 0.606], ["Mg", "8e", 0.1046, 0.5393, 0.0857], ["In", "4c", 0.151, 0.25, 0], ["In", "4d", 0.3168, 0.6059, 0.25]], "relaxed_in": "r²SCAN", "starting_structure": "a calculated one from the Alexandria database"}, "values": {"sites": {"Ba1": {"Vzz_1e21_V_per_m2": 3.52, "asymmetry": 0.28, "isotope": "137Ba", "quadrupole_coupling_size_MHz": 20.1, "highest_NQR_line_MHz": 10.2}, "Ba2": {"Vzz_1e21_V_per_m2": 5.37, "asymmetry": 0.98, "isotope": "137Ba", "quadrupole_coupling_size_MHz": 30.6, "highest_NQR_line_MHz": 17.6}, "Mg": {"Vzz_1e21_V_per_m2": 1.87, "asymmetry": 0.29, "isotope": "25Mg", "quadrupole_coupling_size_MHz": 9.02, "highest_NQR_line_MHz": 2.66}, "In1": {"Vzz_1e21_V_per_m2": 2.9, "asymmetry": 0.79, "Vzz_axis": "along a", "isotope": "115In", "quadrupole_coupling_size_MHz": 54.1, "highest_NQR_line_MHz": 8.55}, "In2": {"Vzz_1e21_V_per_m2": -5.05, "asymmetry": 0.17, "Vzz_axis": "at 88° to its shortest bond (to Mg)", "isotope": "115In", "quadrupole_coupling_size_MHz": 94.3, "highest_NQR_line_MHz": 15.7}}}, "ground_state": {"method": "r²SCAN", "program": "dft", "energy_above_hull_meV_per_atom": 35, "magnetic_order": "ferrimagnetic"}, "notes_on_the_results": {"notes": ["At Ba1, Ba2 and Mg, a coarser mesh of k-points may change the gradient by up to a quarter, or by 0.04 × 10²¹ V/m² where it is small.", "Where the asymmetry is near 1, Vzz's sign and axis say little.", "The remaining notes are on the crystal's structure and ground state.", "DFT often gives a metal weak moments that the real one lacks, so this one's may not be real."]}, "run_times": {"this_property": ["r²SCAN single point with electric field gradients (28 atoms, 108 k-points, spin-polarised): 6.1 min on 16 vCPUs (Intel Xeon).", "r²SCAN single point with electric field gradients on a coarser k-mesh as a check (28 atoms, 60 k-points, spin-polarised): 3.2 min on 16 vCPUs (Intel Xeon).", "Together these used 2.5 vCPU-hours."]}}